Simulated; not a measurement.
{"material": "amorphous Al₁O₁.₂₉N₀.₁₄ on AlGaAs₂", "family": "amorphous insulators on silicon, germanium and other cubic channels", "design": {"channel": "AlGaAs2", "host": "Al", "guest": null, "share": 0.4, "nitrogen": 0.1}, "what": "band alignment of amorphous Al₁O₁.₂₉N₀.₁₄ and AlGaAs₂(001), as the mean of 10 stacks", "method": "A stack is periodic, with two abrupt interfaces on AlGaAs₂(001), and has no native oxide, interlayer or hydrogen. No fixed charge is added. Both of the channel's faces end in Al and Ga. The insulator has just enough extra anions to take the electrons of the faces' cut bonds. The channel is an unstrained, ordered cell of eight atoms, and not a random alloy. The insulator was melted and quenched between the faces by the learned potential PET-MAD, with every mass set to 25 u, under restraints that keep the channel whole, its back bonds free of anions, the anions apart and the film unpolarised. Then r²SCAN relaxed it for up to about eight steps at one k-point, with the channel's inner planes held, and lined up the two sides by the potentials at their atoms. The insulator's edges are medians over 6 cells of the glass alone, which PET-MAD quenched and r²SCAN relaxed. They are from PBE0 with 1/ε∞ of exact exchange, in one snapshot of PET-MAD's zero-point and 300 K vibrations. The channel's edges are HSE06's at r²SCAN's lattice, with the valence edge raised as spin–orbit coupling raises r²SCAN's. The code is our DFT code, but for the channel's lattice and spin–orbit shift and the glass's ε∞, which are VASP's. VASP is version 6.6.1, in our patched build r9 for the channel, and our patched build r10 for the permittivity. Stacks and cells of the glass are tested by their structures, with limits of our own, and those that fail are left out of the means. A stack fails if no chain of bonds leads through its insulator, if it holds a molecule of N₂, or if it partly crystallised. A cell of the glass fails for either of the last two reasons, and also counts as partly crystallised if neighbouring cations' bond-order vectors q₆ overlap by over 0.5 on average. One with a bond between two anions is also run in r²SCAN on 2×2×2 k-points, and fails unless it has a gap of at least 0.5 eV there. Any that fail several tests are counted under only one. The method's own check against measurements was made without these tests. PET-MAD gives forces in two ways, as the gradient of its energy and by a quicker direct prediction, which needn't agree with it. The glass alone was quenched with the gradient. The stacks, and the glasses in the method's own check against measurements, were quenched with the direct forces. On average, the middles of the stacks' films are 90% as dense as the glass. The optical permittivity is from r²SCAN in VASP.", "check_against_measurements": {"summary": "This method failed its check, against internal photoemission from one group on 12 channels and photoemission from seven groups on silicon. Between channels, a change in the insulator's conduction edge over the channel's valence edge was 0.68 eV off (root mean square), where 0.5 was allowed and predicting no change gives 0.70. A change of insulator was 0.69 eV off for electrons, against 0.64, and 0.87 for holes, against 0.92. Without silica, both were about twice as far off as predicting no change. Against internal photoemission, the conduction edges of insulators other than silica lay 0.5 eV too low on silicon, on average, and 0.5 eV too high on germanium. Barriers for holes were 0.7 eV too high on average, and Al₂O₃'s and HfO₂'s on silicon 0.9 to 2.3 eV too high. Nine of the alloy channels weren't compared, SiGe among them. The channel's gap, which the barrier for electrons subtracts, is unchecked, as are the density, the permittivity and the bonds.", "properties": {}}, "caveats": ["The potential feels no long-range field, and it sets where the ions near the interface end up, and so the interface's dipole. Melting eight pairs again in r²SCAN moved their mean barriers by up to 0.7 eV, and the standard errors leave that out.", "A stack has a gap if r²SCAN gives it over 0.3 eV at its one k-point. The others are averaged in, and the mean is unsound if they are the majority.", "By our own rule, a cell is partly crystallised if its cations' strongest Bragg peak is over half a perfect crystal's. Glassy ones have 0.15 to 0.4 of it, and some lie between.", "The hybrid's gaps of these glasses can miss those of real films by about 2 eV either way. Silica's is 9.9 eV against a measured 8.9 (Afanas'ev and Stesmans, 2000)."], "percent_of_stacks_with_a_gap": 100.0, "channel_gap_ev": 1.736, "values": {"electron_barrier_ev": 1.349, "hole_barrier_ev": 3.511, "insulator_gap_ev": 6.596, "density_g_cm3": 3.122, "optical_permittivity": 2.936}, "standard_errors_of_sampling": {"electron_barrier_ev": 0.087, "hole_barrier_ev": 0.108, "insulator_gap_ev": 0.047, "density_g_cm3": 0.044, "optical_permittivity": 0.029}, "standard_deviation_between_stacks_ev": 0.261, "with_the_glass_edges_from": {"r2scan": {"electron_barrier_ev": 0.659, "hole_barrier_ev": 1.8}, "hse06": {"electron_barrier_ev": 0.848, "hole_barrier_ev": 2.582}, "dielectric_dependent_pbe0_at_rest": {"electron_barrier_ev": 1.473, "hole_barrier_ev": 3.576}}, "tests_of_the_structures": {"stacks": {"calculated": 10, "passed": 10}, "cells_of_the_glass": {"calculated": 6, "passed": 6}}, "definitions": "The barrier for holes is the channel's valence edge less the insulator's, and that for electrons is the insulator's conduction edge less the channel's. By our own rule, the glass's valence edge passes over one filled level for every 20 anions, which in oxides usually puts it 0.2 to 0.7 eV under the highest, and with nitrogen can put it further. Its conduction edge passes over up to as many empty levels that are spread over fewer than ten atoms.", "run_times": ["r²SCAN and HSE06 on the channel's crystal in our DFT code (8 atoms): 41 s on 16 vCPUs (AMD EPYC).", "melt and quench of the insulator on the channel with PET-MAD, 10 runs (260 atoms): 708 to 3,206 s each on 16 vCPUs (AMD EPYC, Intel Xeon).", "r²SCAN relaxation of the stack in our DFT code, 10 runs (260 atoms): 185 to 437 s each on 16 vCPUs (AMD EPYC, Intel Xeon).", "melt, quench and vibrations of the glass with PET-MAD, on its energy's gradient, 6 runs (124 atoms): 2,167 to 2,810 s each on 4 vCPUs (Intel Xeon).", "r²SCAN relaxation of the glass in our DFT code, 6 runs (124 atoms): 77 to 310 s each on 16 vCPUs (AMD EPYC).", "levels of the glass in our DFT code, once with HSE06 and twice with dielectric-dependent PBE0, 6 runs (124 atoms): 127 to 286 s each on 16 vCPUs (AMD EPYC, Intel Xeon)."]}